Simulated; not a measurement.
{"kind": "a ferroelectric domain wall in a random alloy", "material": "Hf₀.₂₅₀Zr₀.₇₅₀O₂", "phase": "the polar orthorhombic phase (Pca2₁), with its long axis a, its polar and spacer layers of oxygen stacked along b, and its polar axis c. Its non-polar parent is taken as the cubic fluorite", "condition": "on its own relaxed lattice", "wall": "180° wall on (010), with the tetragonal pattern kept and the polar layers in register", "domains": "B is A under the operation (−a,b,−c) about a cation's site of the cubic fluorite. The tetragonal pattern is the oxygen columns' alternating shift along a.", "route": "As the wall moves, each oxygen stays within its own tetrahedron of cations.", "method": "Plane-wave PAW DFT at 0 K, with no applied field and no zero-point energy, in the DFT code, whose builds are named with the runs below. The main method is r²SCAN+rVV10, on whose forces the structures were relaxed. The periodic cell has 216 sites and two walls, and is 45 Å long. It holds one random arrangement (number 2), with the guests spread evenly over the planes, and its lattice is the single domain's, relaxed in the host's shape. The wall's energy is the mean of four walls, from two cells in which the domains have changed places, so that the alloy's local preference for either domain cancels. One wall was then put at four places, 5.1 Å apart, which climbing elastic bands join. The learned potential PET-MAD proposed starts and steps. It relaxed 6 shaken copies of each single domain, 11 of each place of the wall and several starting paths for each band, and DFT tried the lowest. A copy of a single domain in which a row had reversed wasn't counted, though in a rich alloy one can be lower. The values in r²SCAN, PBEsol, LDA and HSE06 are single points on the main method's structures, stretched as each one's lattice of the pure host is, which tend to agree better than separate relaxations would. At this wall the LDA can favour the form halfway through a step, where it usually has no point. So its barriers, which count from a band's ends, can lie far under its highest climbs, as they did by 21 to 69% in three alloys that are rich in Zr. In a rich alloy the pure host's stretch leaves the other methods under stress. The DFT code's energies are on a shifted 2×2×1 k-mesh, at a cutoff of 540 eV (510 in HSE06). Its search for lower electronic states was on for each of those points, which were closed shells, without spin. No mean is given in the LDA.", "numerical_checks": "One arrangement in a small cell is only a sample. Along one series of AlScN the wall's energy strayed from a smooth trend by up to about 20%. Barriers hold only for the cell that is named, since in AlN eight lone defects' effects on one changed by 100% of their mean size, on average, in a cell of twice the area.", "series": ["The 180° wall on (010), with the tetragonal pattern kept and the polar layers in register, moving so that each oxygen stays within its own tetrahedron of cations, in HfO₂ alloyed with Zr, in arrangement 2, changing the share of its Hf that is replaced", "The 180° wall on (010), with the tetragonal pattern kept and the polar layers in register, moving so that each oxygen stays within its own tetrahedron of cations, in HfO₂ with about 75% of its Hf replaced, in arrangement 2, changing the guests"], "lab_check": "No measured wall energy, barrier or binding energy was found for HfO₂ or ZrO₂, so these values are unchecked. Of the first twelve 180° walls calculated in Hf₀.₅Zr₀.₅O₂, the main method's lowest is the one that is locally Pbca, which is the one that has been imaged (PMC8814215). That is a weak test, since earlier calculations agree. A preprint's line scans find more La at two of HfO₂'s walls than in the domains (arXiv:2603.15041), and our mark, set beforehand, was that La paired with a vacancy binds by over 0.05 eV at more than half of the walls. It does so at four of the six that were calculated, one of them by only 0.07 eV, and the other two give no binding, since the vacancy hops. That too is weak, as it tests only a sign, and our rule for telling a hop was settled after those runs.", "wall_energy_mJ_per_m2": {"r²SCAN+rVV10": 352, "r²SCAN": 320, "PBEsol": 332, "HSE06": 305}, "mean_barrier_of_the_three_steps_in_both_directions_mJ_per_m2": {"r²SCAN+rVV10": 30, "r²SCAN": 31, "PBEsol": 28, "HSE06": 29}, "frame": "The wall lies in the xy plane, with the domain A above it and B below, and a step moves it upwards, so that B grows. From the non-polar parent, A's cations are shifted against its anions towards +x, and B's towards −x, and at a 90° wall both towards +z as well. A row is a line of atoms along x.", "steps": [{"band": 1, "cations_beside_the_oxygens_that_move": {"Zr": 6, "Hf": 2}, "barrier_upwards_and_downwards_eV": {"r²SCAN+rVV10": [0.112, 0.068], "r²SCAN": [0.114, 0.077], "PBEsol": [0.104, 0.071], "HSE06": [0.102, 0.081]}}, {"band": 2, "cations_beside_the_oxygens_that_move": {"Zr": 6, "Hf": 2}, "barrier_upwards_and_downwards_eV": {"r²SCAN+rVV10": [0.13, 0.069], "r²SCAN": [0.132, 0.077], "PBEsol": [0.118, 0.071], "HSE06": [0.113, 0.082]}}, {"band": 3, "cations_beside_the_oxygens_that_move": {"Zr": 6, "Hf": 2}, "barrier_upwards_and_downwards_eV": {"r²SCAN+rVV10": [0.052, 0.168], "r²SCAN": [0.06, 0.163], "PBEsol": [0.057, 0.145], "HSE06": [0.069, 0.125]}}], "in_r²SCAN+rVV10": {"lattice_Å": {"a": 5.26, "b": 5.051, "c": 5.073}, "shift_between_the_domains_as_a_share_of_the_pure_host's": 0.996, "wall's_area_in_the_cell_Å2": 53.4, "pure_host's_wall_energy_mJ_per_m2": 420, "bonds_and_charges": {"about": "An ion's neighbours are the counter-ions within 1.27 times the mean of its three shortest bonds.", "in_a_single_domain": {"O": {"least_and_most_Bader_charge": [-1.37, -1.34]}, "Hf": {"ions_by_number_of_neighbours": {"7": 18}, "shortest_mean_longest_bond_Å": [2.026, 2.146, 2.241], "least_and_most_Bader_charge": [2.73, 2.73]}, "Zr": {"ions_by_number_of_neighbours": {"7": 54}, "shortest_mean_longest_bond_Å": [2.028, 2.159, 2.259], "least_and_most_Bader_charge": [2.69, 2.69]}}, "within_2.9_Å_of_the_walls": {"O": {"least_and_most_Bader_charge": [-1.38, -1.32]}, "Hf": {"ions_by_number_of_neighbours": {"7": 4}, "shortest_mean_longest_bond_Å": [2.018, 2.163, 2.42], "least_and_most_Bader_charge": [2.73, 2.73]}, "Zr": {"ions_by_number_of_neighbours": {"7": 12}, "shortest_mean_longest_bond_Å": [2.024, 2.177, 2.442], "least_and_most_Bader_charge": [2.69, 2.7]}}}}, "gap_on_the_k-mesh,_which_misses_Γ,_in_a_single_domain_and_with_the_walls_eV": {"r²SCAN+rVV10": [4.63, 4.5], "HSE06": [5.73, 5.6]}, "structure_in_r²SCAN+rVV10": {"about": "The atoms within 2.9 Å of the plane where the domains were joined, in Å.", "cell": [[5.073, 5.26, 0.0], [-5.073, 5.26, 0.0], [0.002, 0.004, 45.636]], "atoms": ["O 1.684 1.828 -2.799", "O -0.841 6.033 -2.791", "O 1.740 4.499 -2.271", "O 4.293 3.371 -2.258", "O 1.713 7.106 -2.814", "O -0.835 0.760 -2.827", "O -3.309 4.492 -2.252", "O -0.785 3.362 -2.255", "Zr 0.060 -0.079 -1.217", "Zr 2.593 2.699 -1.213", "Hf 0.062 5.152 -1.217", "Hf -2.494 2.716 -1.208", "O 1.256 1.145 0.013", "O -1.278 6.740 0.024", "O 1.250 3.699 0.008", "O 3.789 4.194 0.011", "O 1.260 6.401 -0.038", "O -1.287 1.496 0.001", "O -3.817 3.695 0.021", "O -1.288 4.187 0.000", "Zr -0.084 2.709 1.245", "Zr -2.599 5.194 1.236", "Zr -0.090 7.978 1.248", "Zr 2.460 5.204 1.228", "O 0.871 1.872 2.833", "O -1.678 6.084 2.829", "O 0.753 4.539 2.263", "O 3.299 3.413 2.301", "O 0.879 7.124 2.817", "O -1.672 0.825 2.811", "O -4.308 4.533 2.277", "O -1.767 3.412 2.298"]}, "run_times": ["r²SCAN+rVV10 relaxation of the unit cell, with starts or steps proposed by the learned potential PET-MAD, and its Berry phases (12 atoms): 73 s on 8 vCPUs (AMD EPYC).", "r²SCAN+rVV10 relaxations and elastic bands of a clean wall in the DFT code, with starts or steps proposed by the learned potential PET-MAD (108 atoms): 2,751 s on 8 vCPUs (AMD EPYC).", "r²SCAN+rVV10 single points, with a search for lower electronic states (108 atoms): 905 s on 8 vCPUs (AMD EPYC).", "r²SCAN+rVV10 relaxations of the alloy's two single domains, in the DFT code, with starts or steps proposed by the learned potential PET-MAD (216 atoms): 390 s on 16 vCPUs (AMD EPYC).", "r²SCAN+rVV10 relaxations of the alloy with the wall at one place, in the DFT code, with starts or steps proposed by the learned potential PET-MAD, 5 runs (216 atoms): 608 to 3,586 s each on 16 vCPUs (AMD EPYC, Intel Xeon).", "r²SCAN+rVV10 elastic bands of one step of the wall, in the DFT code, with starts or steps proposed by the learned potential PET-MAD, 3 runs (216 atoms): 2,218 to 4,410 s each on 16 vCPUs (AMD EPYC, Intel Xeon).", "r²SCAN+rVV10 single points, with a search for lower electronic states (216 atoms): 3,574 s on 16 vCPUs (Intel Xeon).", "r²SCAN relaxation of the unit cell, with starts or steps proposed by the learned potential PET-MAD, and its Berry phases (12 atoms): 61 s on 8 vCPUs (AMD EPYC).", "r²SCAN single points, with a search for lower electronic states (216 atoms): 2,240 s on 16 vCPUs (AMD EPYC).", "PBEsol relaxation of the unit cell, with starts or steps proposed by the learned potential PET-MAD, and its Berry phases (12 atoms): 63 s on 8 vCPUs (AMD EPYC).", "PBEsol single points, with a search for lower electronic states (216 atoms): 1,455 s on 16 vCPUs (Intel Xeon).", "LDA relaxation of the unit cell, with starts or steps proposed by the learned potential PET-MAD, and its Berry phases (12 atoms): 55 s on 8 vCPUs (AMD EPYC).", "LDA single points, with a search for lower electronic states (216 atoms): 927 s on 16 vCPUs (AMD EPYC).", "HSE06 relaxation of the unit cell, with starts or steps proposed by the learned potential PET-MAD (12 atoms): 63 s on 8 vCPUs (AMD EPYC).", "HSE06 single points, with a search for lower electronic states (216 atoms): 274 s on one H100."]}